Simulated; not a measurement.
{"formula": "K3SbS4", "space_group": "I-43m", "property": "Raman spectrum", "method": {"name": "harmonic modes at Γ, from force constants by displacements in r²SCAN+rVV10, and Born charges and Raman tensors by perturbation theory in r²SCAN, with Placzek's formula for a powder's areas at 532 nm and 300 K, off resonance", "program": "The DFT code, with our own scripts for the modes, their symmetries and their areas", "known_error": "In our tests on 40 insulators, half of 110 measured Raman lines were met within 1.4%, and nine in ten within 7%; the line of largest area was the one that is measured strongest in 8 of 10 crystals (whose spectra we took from memory), and no efficiency was set against a measured one."}, "notes": ["Strongest means of largest area. Widths aren't calculated, and a narrow line may stand taller.", "Only a few kinds of bond are examined in naming a mode's motion, so it may also stretch others.", "Stability away from Γ wasn't calculated.", "The values leave out spin–orbit coupling.", "The remaining notes are on the crystal's structure and ground state.", "A real form can lie above another if it is made at high pressure or temperature. DFT can also misrank two forms, as r²SCAN puts rutile above anatase, and hcp Co above bcc.", "The gap in r²SCAN+rVV10 is typically 20 to 30% too narrow, by our tests."], "caution": "Some of these results are doubtful; see the notes after them.", "structure": {"cell": {"a": 7.654}, "sites": [["K", "6b", 0, 0.5, 0.5], ["Sb", "2a", 0, 0, 0], ["S", "8c", 0.1779, 0.1779, 0.1779]], "relaxed_in": "r²SCAN+rVV10", "starting_structure": "a calculated one from the Materials Project"}, "values": {"lines_allowed_by_symmetry": 6, "strongest_line_cm-1": 345, "strongest_line_percent_of_area": 58, "strongest_line_efficiency_1e-9_per_cm_per_sr": 1300, "total_efficiency_1e-9_per_cm_per_sr": 2300, "lines": [{"frequency_cm-1": 70, "symmetry": "T2", "area_percent_of_strongest": 8, "kinetic_energy_and_motion": "K 79%, Sb 15%"}, {"frequency_cm-1": 147, "symmetry": "T2", "area_percent_of_strongest": 16, "kinetic_energy_and_motion": "K 61%, Sb 21%, S 17%"}, {"frequency_cm-1": 187, "symmetry": "E", "area_percent_of_strongest": 9, "kinetic_energy_and_motion": "S 100%; bends SbS₄ groups"}, {"frequency_cm-1": 207, "symmetry": "T2", "area_percent_of_strongest": 15, "kinetic_energy_and_motion": "S 66%, K 28%; bends SbS₄ groups"}, {"frequency_cm-1": 345, "symmetry": "A1", "area_percent_of_strongest": 100, "kinetic_energy_and_motion": "S 100%; stretches Sb–S symmetrically"}, {"frequency_cm-1": 357, "symmetry": "T2", "area_percent_of_strongest": 24, "kinetic_energy_and_motion": "S 76%, Sb 24%; stretches Sb–S antisymmetrically"}], "optical_modes_by_where_symmetry_allows_them": {"Raman": "A1 + E", "Raman and infrared": "4T2", "neither Raman nor infrared": "2T1"}, "mean_electronic_permittivity": 3.8}, "ground_state": {"method": "r²SCAN+rVV10", "program": "dft", "energy_above_hull_meV_per_atom": 6, "magnetic_order": "none"}, "notes_on_the_results": {"notes": ["In the vibration at 345 cm⁻¹, with the largest move of an atom taken as 0.1 Å, the first-order changes of length include +0.10 Å for Sb–S (2.36 Å long) and −0.06 to 0.00 Å for K–S (3.13 to 3.74 Å long, and changing most at 3.74).", "With a least direct gap of only 2.67 eV in r²SCAN+rVV10, the Raman strengths are rough, and in our test a gap of 1.2 eV gave ZnO the wrong strongest line. They grow fast as a gap narrows, so any error in the gap shows in them, and a laser of 2.33 eV that is near the real gap, or above it, gives other strengths, by resonance.", "Polar modes are given at their transverse frequencies, with only the Raman area that is scattered within about 15 cm⁻¹ of those. Their longitudinal and oblique waves scatter at other frequencies, up to 378 cm⁻¹, and are left out of the lines, the total and the shares.", "The remaining notes are on the crystal's structure and ground state.", "The crystal lies 6 meV per atom above another structure of this formula, a measured one (COD 8103946) in space group Cmc2_1."]}, "run_times": {"this_property": ["r²SCAN+rVV10 finite-difference Γ-point phonons with their ground state (8 atoms, 4×4×4 k-mesh): 29 s on 4 vCPUs (AMD EPYC 9R45).", "r²SCAN DFPT permittivity and Born charges with their ground state (8 atoms, 4×4×4 k-mesh, further k-points of its own for the field's response): 12 s on 4 vCPUs (Intel Xeon 6975P-C).", "r²SCAN DFPT Raman tensors and χ⁽²⁾ with their ground state (8 atoms, 4×4×4 k-mesh, further k-points of its own for the field's response): 18 s on 16 vCPUs (AMD EPYC).", "Together these used 7.5 vCPU-minutes."]}}